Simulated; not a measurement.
{"formula": "Fe13Si3", "space_group": "Amm2", "property": "magnetic ground state among collinear orders", "method": {"name": "r²SCAN", "program": "dft", "known_error": "On metals of V to Ni other than oxides and halides in our tests, it told rightly whether a magnet has a net moment or is an antiferromagnet in 82 of 96, made strong magnets' net moments 14% too large on average, and gave moments to 13 of 22 that have no magnetic order. Its competing phases and elements may have used any of our builds. Put on one zero, their energies agreed within 0.13 meV per atom in nine of ten, but about one magnetic run in fifty ended in another state."}, "notes": ["The moments are spins alone, and a site's is that within a sphere whose radius is about 0.4 of its atom's shortest bond.", "A label such as Fe1 counts that element's sites, in the structure's order.", "Moments that are too large can reverse the polarisation's sign, as they do in iron.", "r²SCAN puts the magnetic metals Cr, Fe and Co too low in energy beside many of their compounds, so one that has been made can seem unstable, most of all where that element is among its competing phases.", "In our tests r²SCAN made most magnetic metals' net moments too large, a few by over half. A weak moment can be several times too large, and even a large one may not be real."], "caution": "Some of these results are doubtful; see the notes after them.", "structure": {"cell": {"a": 5.932, "b": 7.815, "c": 7.982}, "sites": [["Fe", "2a", 0, 0, 0], ["Fe", "2a", 0, 0, 0.4954], ["Fe", "2b", 0.5, 0, 0.5004], ["Fe", "4c", 0.2489, 0, 0.2538], ["Fe", "4d", 0, 0.2469, 0.7523], ["Fe", "4e", 0.5, 0.2449, 0.7528], ["Fe", "8f", 0.2504, 0.249, 0.0018], ["Si", "2b", 0.5, 0, 0.0182], ["Si", "4c", 0.243, 0, 0.7369]], "relaxed_in": "r²SCAN", "starting_structure": "a calculated one from the Alexandria database"}, "values": {"magnetic_order": "ferromagnetic", "kind_of_order_is_decided_in_this_method": true, "net_moment_μB_per_formula_unit": 32.22, "magnetisation_T": 2.03, "site_moments_μB": {"Fe1": 2.72, "Fe2": 2.5, "Fe3": 2.56, "Fe4": 2.7, "Fe5": 2.57, "Fe6": 2.52, "Fe7": 2.64, "Si1": -0.09, "Si2": -0.11}, "spin_polarisation_at_fermi_level_percent": -35, "list_of_orders": [{"order": "parallel spins", "energy_meV_per_magnetic_atom": 0}, {"order": "spins opposed in none of the Fe2–Fe4 pairs at 2.43 Å, all of the Fe1–Fe7 pairs at 2.45 Å, none of the Fe3–Fe7 pairs at 2.46 Å, none of the Fe4–Fe5 pairs at 2.47 Å and none of the Fe6–Fe7 pairs at 2.49 Å", "energy_meV_per_magnetic_atom": 77}, {"order": "spins opposed in all of the Fe2–Fe4 pairs at 2.43 Å, none of the Fe1–Fe7 pairs at 2.45 Å, none of the Fe3–Fe7 pairs at 2.46 Å, none of the Fe4–Fe5 pairs at 2.47 Å and none of the Fe6–Fe7 pairs at 2.49 Å", "energy_meV_per_magnetic_atom": 82}]}, "ground_state": {"method": "r²SCAN", "program": "dft", "energy_above_hull_meV_per_atom": 57}, "notes_on_the_results": {"notes": ["By their coarse meshes of k-points, the list's energies can be several meV off.", "The polarisation is averaged over about 0.1 eV, and is negative since it favours the minority spin.", "Another structure of this formula, one built by analogy in space group Pm-3m, lies 40 meV per atom below the crystal.", "This is the lowest state found from 49 collinear starts. The list's distances and energies, per Fe, are from rougher runs with fewer k-points, on the structure relaxed from parallel spins. With the two compared states relaxed and with the full k-points, the best other state lies 73 meV per Fe higher. The list leaves out further states, from +82 up."]}}